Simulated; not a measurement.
{"formula": "Sc3Co2", "space_group": "P-3m1", "property": "optical response and colour of a metal", "method": {"name": "r²SCAN", "program": "dft", "known_error": "In our tests on 21 metals, its reflectance near 633 nm missed the measured one by 4 percentage points in the median, but by 19 to 28 in copper, TiN and AuAl₂, and in an earlier test by 38 in VN."}, "notes": ["The spectrum is that of independent particles, without local fields or spin–orbit coupling. The free electrons' damping isn't calculated, but taken as 0.1 eV. The transitions between bands are smeared by 0.1 eV, and their lifetimes, which would smooth peaks and dips, are left out.", "A reflectance is a flat surface's at normal incidence, and the colour is that of its mirror reflection in daylight. They and ε are means over polarisations. The film is free-standing and has that mean ε, and the sunlight is AM1.5G. The sphere is far smaller than the wavelength, and a value for a range is a mean over photon energy.", "These are the figures of the magnetic order that is given, and can change much with that order. The plasma energy and colour can be far off if the moments are false. Its magnetic order, with its orbitals, has less symmetry than the structure, and so adds to any difference between polarisations. Domains, or warmth, would average that part out.", "The lowest plasmon is taken as the first energy at which ε₁ rises through zero with an ε₂ under 2, or under 5 if that zero is sharp. The strongest peak of energy loss can lie far higher. Over 8 eV ε₁ often grazes zero, so the plasmon can be many eV wide, and another zero could have counted. Its energy hasn't been tested against measurement.", "The remaining notes are on the crystal's structure and ground state.", "r²SCAN puts the magnetic metals Cr, Fe and Co too low in energy beside many of their compounds, so one that has been made can seem unstable, most of all where that element is among its competing phases.", "r²SCAN can give a metal moments that are too large, or that the real one lacks, and can choose the wrong order."], "caution": "The crystal's structure or ground state is in some doubt; see the notes after the results.", "structure": {"cell": {"a": 4.378, "c": 5.385}, "sites": [["Sc", "1a", 0, 0, 0], ["Sc", "2d", "1/3", "2/3", 0.337], ["Co", "2d", "1/3", "2/3", 0.8502]], "relaxed_in": "r²SCAN", "starting_structure": "a calculated one from the Alexandria database"}, "values": {"unscreened_plasma_energy_of_free_electrons_eV": 2.56, "polarisation_of_plasmon_and_onset": "none, as they are those of the mean ε", "lowest_plasmon_eV": 12.71, "interband_onset_eV": null, "reflectance_percent": {"450 nm": 48, "550 nm": 52, "633 nm": 52, "650 nm": 52}, "permittivity_at_633_nm": {"ε1": 3.3, "ε2": 21}, "interband_ε2": {"0.5 eV": 60, "0.75 eV": 46, "1 eV": 29, "1.25 eV": 24, "1.5 eV": 21, "2 eV": 21, "3 eV": 15, "5 eV": 7.8}, "colour_CIELAB": {"L*": 77, "a*": -1, "b*": 3, "C*": 3}, "sunlight_absorbed_by_an_opaque_piece_percent": 46, "daylight_through_a_10_nm_film_percent": 23, "width_of_hyperbolic_range_eV": null, "absorption_of_a_small_sphere_in_water_um2_per_um3": {"400 to 700 nm": 15, "700 to 1350 nm": 5.7}, "mean_interband_ε2_from_800_to_2500_nm": 35}, "ground_state": {"method": "r²SCAN", "program": "dft", "energy_above_hull_meV_per_atom": 153, "magnetic_order": "antiferromagnetic"}, "notes_on_the_results": {"notes": ["The free electrons' plasma energy is 2.56 eV (2.5 across c and 2.7 along c). The mean ε₁ first rises through zero at 0.36 eV, but with an ε₂ of 73 that is too damped to count as a plasmon. The lowest zero that is sharp, or has little loss, is the plasmon at 12.71 eV.", "The mean ε₂ of the transitions between bands is already over 1 at 0.3 eV, the lowest energy that is looked at, so no onset is given. A clear window, in which it stays under 1 just above the plasmon, is looked for only where the plasmon lies under 5 eV.", "At 633 nm, depending on the polarisation, it reflects 53% across c and 49% along c, a contrast of 5 points by the unrounded values.", "The absorption of a small sphere of it in water has no strong, clear peak between 0.5 and 5 eV, but rises to 66 μm² per μm³ by 5 eV. The sphere's plasmon needs ε₁ near −3.5 and a small ε₂.", "From 2.80 eV to 3.36 eV, ε₁ is negative for one polarisation and positive for another, and that is the widest of several such stretches. But to count as hyperbolic it has to be larger in size than ε₂ in both, and no such range is 0.05 eV wide. Within that stretch it comes nearest at 2.94 eV, where ε is −0.76 + 15i across c and 1.4 + 15i along c.", "The order of its spins splits polarisations that the structure makes alike, so its contrast between polarisations and any hyperbolic range may owe something to that order, and aren't given as values.", "The remaining notes are on the crystal's structure and ground state.", "Another structure of this formula, one built by analogy in space group Pnnm, lies 40 meV per atom below the crystal.", "In its magnetic order, a distortion strains the crystal by up to 0.6%, which is averaged out in the structure that is given."]}, "run_times": {"this_property": ["r²SCAN single point with independent-particle optics (10 atoms, 576 k-points, 171 bands, k·p interpolation between the k-points, spin-polarised): 4.7 min on 16 vCPUs (Intel Xeon)."]}}